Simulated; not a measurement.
{"formula": "Cs2KNaH4", "space_group": "P2/m", "property": "refractive index and optical absorption", "method": {"name": "r²SCAN by independent particles, moved to HSE06's gap, without excitons, local fields, phonons or spin–orbit coupling", "program": "dft", "known_error": "In our tests on 54 crystals with direct gaps over 1.2 eV, it missed the refractive index measured below the gap by 3% on average, while Abbe numbers were about a quarter too high, and absorption near the edge was often only half the measured."}, "notes": ["The onsets share the error of HSE06's gap. In our tests on 150 semiconductors to which it gave 1 to 4 eV, HSE06 missed the measured gap by 0.3 eV on average, and was up to about 1 eV too narrow in ionic ones.", "The remaining notes are on the crystal's structure and ground state.", "The gap in r²SCAN is typically 20 to 30% too narrow, by our tests."], "values": {"refractive_index_at_long_wavelengths": 1.69, "electronic_permittivity": 2.86, "refractive_index_at_589_nm": 1.75, "refractive_index_at_589_nm_by_polarisation": {"at 7° from a": 1.75, "along b": 1.75, "nearly perpendicular to the ab plane": 1.76}, "birefringence_at_long_wavelengths": 0.009, "birefringence_at_589_nm": 0.01, "abbe_number": 14, "onset_of_direct_absorption_at_1_per_μm_eV": 3.41, "onset_above_band_gap_eV": 0.23, "onset_of_direct_absorption_at_10_per_μm_eV": 3.9, "direct_absorption_at_589_nm_per_μm": 0, "efficiency_of_an_ideal_solar_cell_0.5_μm_thick_by_direct_absorption_percent": 1.9}, "structure": {"cell": {"a": 6.99, "b": 4.093, "c": 7.275, "beta": 108.33}, "sites": [["Cs", "1a", 0, 0, 0], ["Cs", "1e", 0.5, 0.5, 0], ["K", "1f", 0, 0.5, 0.5], ["Na", "1g", 0.5, 0, 0.5], ["H", "2m", 0.2556, 0, 0.7087], ["H", "2n", 0.2713, 0.5, 0.2898]], "relaxed_in": "r²SCAN", "starting_structure": "a calculated one from the Alexandria database"}, "ground_state": {"method": "r²SCAN", "program": "dft", "energy_above_hull_meV_per_atom": 66, "magnetic_order": "none"}, "notes_on_the_results": {"notes": ["Every transition is moved up by 0.58 eV, which makes the least direct gap 3.19 eV, as in HSE06. That is also its band gap, to within 0.02 eV.", "The transition across r²SCAN's least direct gap, at Γ, is weak: its Kane energy 2|p|²/m is 0.37 eV, as a mean over polarisations. The first transition at that point whose mean Kane energy is 1 eV or more lies 0.52 eV higher.", "Some polarisation reaches 1 per μm at 3.27 eV, and at 3.52 eV all of them do, a spread of 0.25 eV. The first polarisation lies perpendicular to the ab plane and the last along b, 90° apart.", "Up to 10 eV, the mean ε₂, smoothed by 0.1 eV, has peaks of 3.0 at 5.7 eV and 2.8 at 7.9 eV.", "Sunlight (AM1.5G) offers 1.1 mA/cm² above the band gap of 3.18 eV, of which a film 500 nm thick on a mirror, with no reflection at its front, absorbs 0.7. With only the radiative loss of a perfect absorber with that gap, a film's efficiency would be 1.9%."]}, "run_times": {"this_property": ["HSE06 single point with band energies (8 atoms, 54 k-points, bands at 8 k-points): 8 s on 16 vCPUs (AMD EPYC).", "r²SCAN single point with independent-particle optics (8 atoms, 96 k-points, 48-point k-mesh for the optics, 57 bands, k·p interpolation between the k-points): 37 s on 4 vCPUs (Intel Xeon).", "r²SCAN single point with independent-particle optics (8 atoms, 96 k-points, 1 k-point for the optics, 17 empty bands): 10 s on 4 vCPUs (Intel Xeon).", "Together these used 5.3 vCPU-minutes."]}}